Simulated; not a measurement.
{"formula": "KY(NH2)4", "space_group": "C2/c", "property": "electric field gradients and quadrupole couplings", "method": {"name": "r²SCAN", "program": "dft", "known_error": "In our tests on 74 crystals, 83 quadrupole couplings of various elements lay typically 10% from the measured ones, and within 25% four times in five, though small ones can be far off."}, "notes": ["The gradients are for atoms at rest. Vzz is the tensor's principal value of largest size. A coupling is the size of eQVzz/h, for the isotope's tabulated quadrupole moment Q (Stone, IAEA, INDC(NDS)-0833, 2021). A site's number counts its element's sites in the structure's order.", "Our tests had no ²H, and no ¹⁴N in a molecule. Where water or a CH₃, NH₃ or NH₄ group turns, a measured coupling is an average, and can be far smaller.", "The remaining notes are on the crystal's structure and ground state.", "The gap in r²SCAN is typically 20 to 30% too narrow, by our tests."], "caution": "Some of these results are doubtful; see the notes after them.", "values": {"sites": {"K": {"Vzz_1e21_V_per_m2": 2.08, "asymmetry": 0.59, "isotope": "39K", "quadrupole_coupling_size_MHz": 3.04, "highest_NQR_line_MHz": 1.6}, "Y": {"Vzz_1e21_V_per_m2": -2.79, "asymmetry": 0.81}, "N1": {"Vzz_1e21_V_per_m2": -6.64, "asymmetry": 0.89, "Vzz_axis": "at 88° to the line to its nearest atom, an H", "isotope": "14N", "quadrupole_coupling_size_MHz": 3.28, "highest_NQR_line_MHz": 3.19}, "N2": {"Vzz_1e21_V_per_m2": -7.48, "asymmetry": 0.81, "Vzz_axis": "at 90° to the line to its nearest atom, an H", "isotope": "14N", "quadrupole_coupling_size_MHz": 3.7, "highest_NQR_line_MHz": 3.52}, "H1": {"Vzz_1e21_V_per_m2": 3.86, "asymmetry": 0.1, "isotope": "2H", "quadrupole_coupling_size_MHz": 0.266, "highest_NQR_line_MHz": 0.206}, "H2": {"Vzz_1e21_V_per_m2": 3.91, "asymmetry": 0.13, "isotope": "2H", "quadrupole_coupling_size_MHz": 0.271, "highest_NQR_line_MHz": 0.211}, "H3": {"Vzz_1e21_V_per_m2": 3.79, "asymmetry": 0.13, "isotope": "2H", "quadrupole_coupling_size_MHz": 0.262, "highest_NQR_line_MHz": 0.205}, "H4": {"Vzz_1e21_V_per_m2": 3.63, "asymmetry": 0.11, "isotope": "2H", "quadrupole_coupling_size_MHz": 0.251, "highest_NQR_line_MHz": 0.195}}}, "structure": {"cell": {"a": 7.233, "b": 16.556, "c": 5.931, "beta": 120.32}, "sites": [["K", "4e", 0, 0.1945, 0.25], ["Y", "4e", 0, 0.434, 0.25], ["N", "8f", 0.2137, 0.4544, 0.7115], ["N", "8f", 0.2115, 0.3349, 0.2036], ["H", "8f", 0.1355, 0.0224, 0.2051], ["H", "8f", 0.1406, 0.1483, 0.7607], ["H", "8f", 0.1488, 0.3059, 0.0282], ["H", "8f", 0.216, 0.416, 0.8477]], "relaxed_in": "r²SCAN", "starting_structure": "a calculated one from the Materials Project"}, "ground_state": {"method": "r²SCAN", "program": "dft", "energy_above_hull_meV_per_atom": 0, "magnetic_order": "none"}, "notes_on_the_results": {"notes": ["By Löwdin's projections, N1's p orbital along the axis of Vzz holds 1.74 electrons, and the two across it 1.37 each on average; N2's p orbital along the axis of Vzz holds 1.78 electrons, and the two across it 1.37 each on average. These counts move charge from anions to cations, so they compare only between sites with like neighbours, and to about 0.03 electron. In our tests such counts followed large changes of a gradient, but not always those of about 10%.", "Where the asymmetry is near 1, Vzz's sign and axis say little."]}, "run_times": {"this_property": ["r²SCAN single point with electric field gradients (28 atoms, 175 k-points): 7 s on 16 vCPUs (AMD EPYC).", "r²SCAN single point (28 atoms, 175 k-points): 6 s on 16 vCPUs (AMD EPYC).", "Together these used 3.5 vCPU-minutes."]}}